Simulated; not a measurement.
{"formula": "C12H22N4O10", "space_group": "P-1", "property": "spin–orbit splittings at the band edges", "method": {"name": "r²SCAN with spin–orbit coupling", "program": "dft", "known_error": "In our tests on 11 semiconductors with no atom heavier than tellurium, r²SCAN's split-off energies were typically 5% under the measured ones (in Carrier and Wei, arXiv:cond-mat/0403409), while its gaps are usually too narrow, and its spin splittings have had only one test against measurement (Sakano et al., arXiv:1205.3005)."}, "notes": ["The bands, and so the gap, were made self-consistent with spin–orbit coupling, with no atom moved.", "The crystal has an inversion, which with time reversal keeps every level twofold, so no band's spins are split.", "Coordinates of k are in the reciprocal axes of the conventional cell.", "The remaining notes are on the crystal's structure and ground state.", "In a crystal of molecules, the gap in r²SCAN+rVV10 was typically 35 to 45% narrower than by G₀W₀ in our tests."], "structure": {"cell": {"a": 6.624, "b": 7.084, "c": 9.274, "alpha": 89.68, "beta": 101.58, "gamma": 108.93}, "sites": [["C", "2i", 0.0099, 0.1104, 0.0046], ["C", "2i", 0.0621, 0.7838, 0.5424], ["C", "2i", 0.0687, 0.7258, 0.4042], ["C", "2i", 0.2452, 0.244, 0.0722], ["C", "2i", 0.2617, 0.464, 0.0685], ["C", "2i", 0.2761, 0.3572, 0.5803], ["H", "2i", 0.0358, 0.8452, 0.1075], ["H", "2i", 0.1682, 0.7418, 0.929], ["H", "2i", 0.1913, 0.8607, 0.6337], ["H", "2i", 0.203, 0.7353, 0.3526], ["H", "2i", 0.1909, 0.4237, 0.7788], ["H", "2i", 0.2123, 0.2453, 0.3583], ["H", "2i", 0.3536, 0.2232, 0.0032], ["H", "2i", 0.3665, 0.013, 0.8451], ["H", "2i", 0.3905, 0.0976, 0.2158], ["H", "2i", 0.4518, 0.4129, 0.6126], ["H", "2i", 0.4351, 0.8048, 0.1895], ["O", "2i", 0.1341, 0.8673, 0.9076], ["O", "2i", 0.232, 0.532, 0.9419], ["O", "2i", 0.3146, 0.1983, 0.2179], ["O", "2i", 0.3021, 0.5639, 0.1875], ["O", "2i", 0.4775, 0.0523, 0.7852], ["N", "2i", 0.1437, 0.3613, 0.6698], ["N", "2i", 0.1542, 0.27, 0.4507]], "relaxed_in": "r²SCAN+rVV10", "starting_structure": "a measured one from the Crystallography Open Database"}, "values": {"r²SCAN_gap_without_the_coupling_eV": 4.75, "r²SCAN_gap_with_the_coupling_eV": 4.75, "valence_top_at": "zone-boundary point k = (0.5, −0.5, 0)", "conduction_bottom_at": "near k = (0.17, −0.54, 0.29)", "valence_spin_splitting_meV": 0, "valence_spin_splitting_coefficient_α_eV_Å": 0, "conduction_spin_splitting_meV": 0, "conduction_spin_splitting_coefficient_α_eV_Å": 0}, "ground_state": {"method": "r²SCAN+rVV10", "program": "dft", "energy_above_hull_meV_per_atom": 164, "magnetic_order": "none"}, "notes_on_the_results": {"notes": ["Without the coupling, neither edge is a threefold level that lies clear of the other bands, so no split-off energy is given.", "The remaining notes are on the crystal's structure and ground state.", "Its volume ends 5% smaller than in the measured structure from which it began. The calculation leaves out thermal and zero-point expansion."]}, "run_times": {"this_property": ["r²SCAN single point, 2 runs (48 atoms): 7 s (24 k-points) and 24 s (120 k-points) on 16 vCPUs (Intel Xeon).", "r²SCAN single point with band energies, 2 runs (48 atoms, 24 k-points): 11 s (bands at 62 k-points) and 21 s (bands at 114 k-points) on 16 vCPUs (AMD EPYC).", "r²SCAN+SOC single point with band energies (48 atoms, 24 k-points, with a search for the band edges over many further k-points): 20 s on 16 vCPUs (AMD EPYC).", "Together these used 22 vCPU-minutes."]}}